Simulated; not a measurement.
{"formula": "RuIrO4", "space_group": "I4_1md", "property": "surface energy and work function", "of": {"face": "(1 1 0)", "termination": "2 O, with RuIr at 0.86 Å beneath it as cut"}, "method": {"name": "r²SCAN on a slab", "program": "dft", "known_error": "In our r²SCAN tests on four faces of Fe and Ni, work functions were 0.25 to 1.0 eV too low, and Fe's mean surface energy matched measurement; other magnets' are untested."}, "notes": ["Those differ slightly, which adds to the error of any difference between the runs, and can by itself fail a check.", "The slab was started in the crystal's magnetic order, and no other was tried at the face.", "The surface stress is rough: in our test on one face of a metal, it went from 0.8 to 1.9 N/m with the mesh and the thickness.", "The moments are sizes, for each element's outermost atoms, however deep those lie. Each is within a sphere whose radius is about 0.4 of its atom's shortest bond, so a change in that bond at the face changes the value by that alone.", "The cut breaks 7.1 Ir–O (1.95 Å) and 7.1 Ru–O (1.95 Å) bonds per nm², for the two new faces together.", "The slab is bare and stoichiometric. A learned potential (PET-OMat) chose its cut and starting positions, from which r²SCAN relaxed it. A reconstruction may have been missed, and no other thickness was tried.", "The values leave out spin–orbit coupling.", "The remaining notes are on the crystal's structure and ground state.", "Without a U, r²SCAN can turn an insulating oxide or halide with moments into a metal.", "The magnetic orders were compared without spin–orbit coupling, which is strong on Ru, and can change which is lowest.", "r²SCAN can give a metal moments that are too large, or that the real one lacks, and can choose the wrong order."], "structure": {"cell": {"a": 6.344, "c": 6.286}, "sites": [["Ru", "4a", 0, 0, 0], ["Ir", "4a", 0, 0, 0.4986], ["O", "8b", 0, 0.1926, 0.7502], ["O", "8b", 0, 0.1926, 0.2484]], "relaxed_in": "r²SCAN", "starting_structure": "a calculated one from the Open Quantum Materials Database", "slab": {"atoms": 36, "thickness_A": 13.5, "surface_cell": {"a": 5.48, "b": 5.48, "gamma": 110.0}}}, "values": {"surface_energy_J_per_m2": 2.04, "work_function_eV": 5.78, "tensile_surface_stress_averaged_over_directions_N_per_m": 1.7, "outer_atoms_move_out_from_slab_middle_A": {"O": 0.06}, "moment_within_spheres_of_topmost_atoms_μB": {"Ru": 1.02}, "their_moment_within_spheres_in_the_crystal_μB": {"Ru": 0.68}}, "ground_state": {"method": "r²SCAN", "program": "dft", "energy_above_hull_meV_per_atom": 0, "magnetic_order": "antiferromagnetic"}, "notes_on_the_results": {"notes": ["The remaining notes are on the crystal's structure and ground state.", "Spin–orbit coupling takes the ground state's density of states at the Fermi level from 0.23 to 0.28 per eV per atom."]}, "run_times": {"this_property": ["The learned potential PET-OMat, first guess at the structure, which DFT may not use (12 atoms): 9 s on 4 vCPUs (AMD EPYC).", "The learned potential PET-OMat, screening and relaxations of candidate slabs, 3 runs (at most 96 atoms): from 62 s (1 face) to 4.9 min (13 faces) on 16 vCPUs (AMD EPYC), summing to 8.3 min.", "r²SCAN relaxation in a fixed cell, 5 runs (spin-polarised, cell with vacuum): from 3.3 min (36 atoms, 49 k-points, 6 steps) to 9.9 min (72 atoms, 28 k-points, 7 steps) on 16 vCPUs (AMD EPYC), summing to 25 min.", "r²SCAN single point, 6 runs (spin-polarised): from 80 s (12 atoms, 1,500 k-points) to 5.9 min (24 atoms, 900 k-points) on 16 vCPUs (AMD EPYC), summing to 19 min.", "r²SCAN single point (36 atoms, 100 k-points, spin-polarised, cell with vacuum): 8.0 min on 16 vCPUs (AMD EPYC).", "r²SCAN single point (72 atoms, 60 k-points, spin-polarised, cell with vacuum): 25 min on 32 vCPUs (AMD EPYC).", "Together these used 29 vCPU-hours.", "These runs were for 4 cuts of its faces together."]}}